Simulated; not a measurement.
{"subject": "InAlP₂ with Si on 6.25% of the P sites (1.4×10²¹ cm⁻³)", "series": ["Dopants on 6.25% of the P sites of InAlP₂ (1.4×10²¹ cm⁻³)", "Si on P in InAlP₂"], "host": {"name": "InAlP₂", "space_group": "P-4m2", "conventional_vectors_ang": {"a": [0.0, -4.016, 0.0], "b": [4.016, 0.0, 0.0], "c": [0.0, 0.0, 5.694]}, "about": "Its lattice was relaxed beforehand in our DFT code, with r²SCAN. It's an ordered model of an alloy whose real crystals are usually disordered.", "conduction_edge_at": "M", "valence_edge_at": "Γ"}, "cell": {"about": "One neutral dopant in a periodic cell with the undoped lattice, so the dopants form an ordered array, all of them substitutional, with no pairs, clusters or compensating defects. It doesn't show whether so much can be dissolved, or how much of it would be active in a real sample. In particular, one neutral dopant can't form a negative DX centre by taking another's electron.", "formula": "In8Al8P15Si", "nearest_dopants_apart_ang": 9.8, "vectors_ang": [[0.0, 8.033, 5.694], [8.033, 0.0, -5.694], [0.0, 8.033, -5.694]]}, "structure": {"method": "r²SCAN in VASP 6.6.1 (our patched build), on a k-mesh of 3×3×3, through Γ, with our own optimiser. PBEsol first relaxed 6 starts with no symmetry in a cell of 64 atoms: the dopant on its site, with its neighbours moved out or in, with a bond broken in either of two ways, and shaken. r²SCAN then relaxed the lowest few there, each with the symmetry that it nearly had, and the best once more with no symmetry and a bond stretched. The lowest, and up to three others that might be lower at this concentration, were then relaxed in this cell. A form with less symmetry is taken only if it's lower by about 0.03 eV. In r²SCAN, a dopant whose valence differs from the replaced atom's began with a moment, and unless one is given lost it, or was lower without it. A hybrid's own relaxation, which wasn't run, might trap a carrier that this leaves free. On a k-mesh of 6×6×6, shifted off Γ, the best form's forces were large, so it was relaxed again there.", "site": "P site, beside 2 Al and 2 In", "point_group": "mm2", "keeps_the_site's_symmetry": true, "dopant's_move_ang": 0.06, "bonds_ang": ["Al 2.423", "Al 2.423", "In 2.558", "In 2.558"], "the_replaced_atom's_bonds_ang": ["Al 2.389", "Al 2.389", "In 2.538", "In 2.538"], "atoms_near_the_dopant_ang": ["Si 0.000 0.000 0.000", "Al 2.067 0.000 1.264", "Al -2.067 0.000 1.264", "In 0.000 -1.965 -1.638", "In 0.000 1.965 -1.638", "P 2.031 -2.022 2.548", "P -2.031 2.022 2.548", "P 2.031 2.021 2.548", "P -2.031 -2.021 2.548", "P 0.000 4.003 -0.071", "P 0.000 -4.003 -0.071", "P 4.043 0.000 -0.067", "P -4.043 0.000 -0.067"]}, "lattice_strain": {"method": "r²SCAN in VASP 6.6.1 (our patched build): the doped cell's stress, less the undoped cell's and corrected for the plane waves' cutoff and the forces left on its atoms, over the host's stiffness. This is the strain that would free the cell, to first order, averaged over the dopant's orientations. It includes the free carriers' own effect. The bands below are at the undoped lattice, and the gap's further change is the undoped host's under this strain, in r²SCAN.", "known_error": "Against measured lattices, for 17 dopants in Si, Ge, diamond, GaAs, GaSb and two oxides, the median error in the strain over the dopants' density was 0.25 Å³, or 9%, with every sign right, which passed our check. In those oxides, Nb's in SrTiO₃ was 1% too large, and Sn's in In₂O₃ 37% too small. It has no layered host.", "mean_linear_strain_percent": 0.236, "by_axis_percent": {"across c": 0.024, "along c": 0.66}, "linear_strain_over_the_dopants'_density_ang3": 1.73, "gap's_further_change_eV": -0.01}, "bands": {"method": "Each method is a self-consistent run in VASP 6.6.1 (our patched build) on the structure above, with a Gaussian smearing of 0.08 eV and no spin–orbit coupling. Our own script unfolds its orbitals by projecting them on the host's Bloch states. A doped cell's band edge is where most of the weight of the host's edge state has gone, so the dopant's own states may lie in the gap beyond it. Where the dopant splits degenerate states, an edge or valley is the mean of those that fold onto one k-point of the cell. Changes are from the same cell with no dopant, and an edge's own shift is against the mean potential at the cores of the host's atoms beyond the dopant's neighbours. A share on an atom is that of the weight within all the atoms' spheres. Carriers count as free where over half of their orbital (or 35%, if that gives a whole number of them) lies on the host's few states nearest the edge, or nearly all on its nearest dozen, and the edge itself holds some. Two filled orbitals that share one such state evenly count as one. The plane waves reach 330 eV, with the PAW files Al_GW, In_d_GW, P_GW and Si_GW. The undoped host's Fermi surface for that many carriers comes from fine k-meshes of its primitive cell, in the same method, at 0 K, and gives the rigid bands' values. The unfolded band's shift and slope at 4 pairs of k-points then give the values with the dopant, and those with the same carriers in a uniform background in its place. Those points lie away from the array's Bragg planes, on HSE06's surface for the nearest of 0.5, 1, 2 or 3 carriers in the cell. An ordered array also slows an orbital just by mixing in the host's states that it folds nearby, as a random alloy wouldn't. So the slope is divided by that which the same mixture of up to 14 of the nearest would have in the rigid bands. The Fermi level and the edges keep the array's repulsion between those states, except among nearly level ones, whose mean is taken. The optical mass is ne²/ε₀ωp², with ωp unscreened, so a measured plasma edge lies lower by about √ε∞. It has no enhancement by phonons. None of these functionals has the carriers' dynamical screening, which narrows a real doped crystal's gap, and only the hybrid has part of their exchange. The array folds host states near the valence edge onto each other, and the dopant's self-consistent potential mixes them. The scattering potential is the root-mean-square matrix element between those that first become nearly level, about 0.21 eV from the edge and 0.78 Å⁻¹ apart, times the cell's volume. Where a second band is nearly level at the same wavevector, the mean includes the element with it too, which may be zero by symmetry. In the Born approximation the rate of scattering between them goes as its square. It isn't a mobility, and says nothing of scattering between other states. It's left out where the dopant mixes them strongly with further levels. Levels are from the doped cell's valence edge, and their ranges are over the k-points that were run. The dopant's own are the states with over a quarter of their weight on it, within the energies that were looked at. For these levels, an edge that isn't well defined is taken as the undoped cell's, aligned by the potential at the cores, or, in a cell with no free carriers or partly filled band, as its lowest empty level, if that is higher.", "known_error": "The masses missed our check against measured plasma energies: for 10 pairs of host and dopant, HSE06's median error was 32%, and the meta-GGAs' 19 to 34%. In HSE06, Mo in In₂O₃ got no mass, and counts as a miss. P in Ge was within 1%, Sn in In₂O₃ about 10% too light, C in GaAs 45% too heavy, and Nb in SrTiO₃ 65% too light. Two labs' masses for Al in ZnO themselves differ by a factor of 1.8. The rise of the absorption edge, or of the Fermi level over the valence edge, missed our check: for 10 donors in oxides and GaN, HSE06's was always above the measured one, by a median of 0.24 eV, or 82%, and the meta-GGAs' by 0.23 to 0.29 eV. It had the right order in 39 of the 41 pairs of one lab's samples that differ by over 0.05 eV. The gap's narrowing by carriers missed our check: for Si in β-Ga₂O₃ and Zn in GaAs, HSE06 gave only about 12% of that inferred from measurements, and the meta-GGAs about 5%. Which of a dopant's carriers are bound, and its own levels, weren't checked against measurements, and one dopant in a cell can't be a mixture of charge states. Mo on 6.25% of In₂O₃'s In sites has no free electrons here in HSE06, though measured Mo-doped films have 2 to 5×10²⁰ cm⁻³. In our tests on F in ZnO and Al in Si, a cutoff of 620 eV with finer grids moved the meta-GGAs' change of gap, Fermi level and mass by at most 1%. For Al in 54 atoms of Si, a finer k-mesh moved HSE06's by 3%, 1% and under 1%. The array's shape matters. For 147 dopants in two shapes of cell, scaled to one concentration, r²SCAN's change of gap differed by a median of 0.012 eV (28% of it), and for one in ten by over 0.04 eV, or more than its own size. Between two shapes of cell, for 120 donors and acceptors in r²SCAN, the dopant's effect on the Fermi level differed by a median of 0.006 eV (2% of its depth), and for one in ten by over 0.04 eV (9%). Its effect on the mass differed by under 4% of the mass for nine in ten.", "HSE06, a screened hybrid": {"k_mesh": "2×2×2, shifted off Γ", "spin": "It was started with a moment, and the array's moments are all parallel. An edge's level is the two spins' mean.", "outcome": "The dopant mixes so strongly with the host's valence band that its holes are neither clearly free nor clearly bound, so they are given no number, Fermi level or mass.", "moment_bohr_magnetons": {"in_the_dopant's_sphere": 0.14, "in_its_neighbours'": 0.13}, "undoped_gap_eV": 2.266, "conduction_edge": {"shift_eV": 0.031, "weight_kept_percent": 99, "on_the_dopant_percent": 1.2, "minority_spin_over_majority_eV": 0.025}, "valence_edge": {"note": "It isn't well defined, since the dopant spreads its weight over levels that lie well apart.", "split_in_the_minority_spin_between": [{"shift_eV": -0.311, "weight_percent": 21}, {"shift_eV": 0.228, "weight_percent": 43}, {"shift_eV": 0.815, "weight_percent": 28}]}, "gap_between_the_cell's_filled_and_empty_bands_at_the_k_points_run_eV": 0.101, "next_valleys": [{"band": "conduction", "at": "0.21 of the way from Γ to Z", "from_the_edge_when_undoped_eV": 0.135, "change_eV": 0.016}, {"band": "conduction", "at": "R", "from_the_edge_when_undoped_eV": 0.323, "change_eV": 0.014}], "impurity_bands_in_the_gap": [{"spin": "minority", "range_at_its_few_k_points_eV": [0.33, 0.81], "on_the_dopant_percent": 20, "on_its_neighbours_percent": 29, "can_hold_electrons": 1}], "energies_looked_at_eV": [-1.1, 4.4], "notes": ["Its k-mesh is too coarse to give a wide band's mean level or filling, and may part one such band into several entries."]}, "r²SCAN, a meta-GGA": {"k_mesh": "6×6×6, shifted off Γ", "spin": "It was started with a moment, and lost it.", "outcome": "Each dopant gives 1 free hole to the host's valence band, or 1.4×10²¹ cm⁻³.", "undoped_gap_eV": 1.919, "gap_change_eV": -0.228, "conduction_edge": {"shift_eV": 0.063, "weight_kept_percent": 99, "on_the_dopant_percent": 1.2}, "valence_edge": {"shift_eV": 0.291, "weight_kept_percent": 79, "on_the_dopant_percent": 12.0, "split_between": [{"shift_eV": -0.384, "weight_percent": 12}, {"shift_eV": 0.229, "weight_percent": 42}, {"shift_eV": 0.364, "weight_percent": 37}]}, "next_valleys": [{"band": "conduction", "at": "0.21 of the way from Γ to Z", "from_the_edge_when_undoped_eV": 0.133, "change_eV": 0.009}, {"band": "conduction", "at": "R", "from_the_edge_when_undoped_eV": 0.264, "change_eV": 0.015}], "free_holes": {"undoped_in_a_uniform_background": {"gap_change_eV": 0.054, "fermi_level_below_the_valence_edge_eV": 0.294, "optical_mass_in_electron_masses": 0.697, "unscreened_plasma_energy_eV": 1.64}, "undoped_with_rigid_bands": {"fermi_level_below_the_valence_edge_eV": 0.297, "optical_mass_in_electron_masses": 0.688, "optical_mass_by_axis": {"across c": 0.674, "along c": 0.718}, "unscreened_plasma_energy_eV": 1.65, "states_at_the_fermi_level_per_eV_cm3": 9.4e+21}, "rigid_bands'_change_with_spin_orbit_coupling": {"fermi_level's_depth_eV": 0.026, "optical_mass_percent": 4}}, "scattering_potential_for_holes_eV_ang3": 170.0, "notes": ["We couldn't follow the unfolded band at the sampled k-points, where the dopant mixes strongly with it or another band crosses it, so it's given no Fermi level or mass.", "It may also have a state with a moment, as another method does. Their energies weren't compared."]}, "TASK, a meta-GGA made for band gaps": {"k_mesh": "6×6×6, shifted off Γ", "spin": "It was started with a moment, and lost it.", "outcome": "Each dopant gives 1 free hole to the host's valence band, or 1.4×10²¹ cm⁻³.", "undoped_gap_eV": 2.309, "gap_change_eV": -0.27, "conduction_edge": {"shift_eV": 0.054, "weight_kept_percent": 99, "on_the_dopant_percent": 2.1}, "valence_edge": {"shift_eV": 0.324, "weight_kept_percent": 78, "on_the_dopant_percent": 12.0, "split_between": [{"shift_eV": -0.404, "weight_percent": 13}, {"shift_eV": 0.261, "weight_percent": 42}, {"shift_eV": 0.406, "weight_percent": 36}]}, "next_valleys": [{"band": "conduction", "at": "0.21 of the way from Γ to Z", "from_the_edge_when_undoped_eV": 0.373, "change_eV": 0.007}, {"band": "conduction", "at": "R", "from_the_edge_when_undoped_eV": 0.367, "change_eV": 0.038}], "free_holes": {"undoped_in_a_uniform_background": {"gap_change_eV": 0.035, "fermi_level_below_the_valence_edge_eV": 0.303, "optical_mass_in_electron_masses": 0.678, "unscreened_plasma_energy_eV": 1.66}, "undoped_with_rigid_bands": {"fermi_level_below_the_valence_edge_eV": 0.307, "optical_mass_in_electron_masses": 0.671, "optical_mass_by_axis": {"across c": 0.656, "along c": 0.701}, "unscreened_plasma_energy_eV": 1.67, "states_at_the_fermi_level_per_eV_cm3": 9e+21}}, "scattering_potential_for_holes_eV_ang3": 190.0, "notes": ["We couldn't follow the unfolded band at the sampled k-points, where the dopant mixes strongly with it or another band crosses it, so it's given no Fermi level or mass.", "It may also have a state with a moment, as another method does. Their energies weren't compared.", "This method puts another state lowest at the conduction edge's k-point than the others do, so its edge and its change of gap are that state's."]}, "LAK, a meta-GGA made for gaps and bonding": {"k_mesh": "6×6×6, shifted off Γ", "spin": "It was started with a moment, and the array's moments are all parallel. An edge's level is the two spins' mean.", "outcome": "Each dopant gives 1 free hole to the host's valence band, or 1.4×10²¹ cm⁻³.", "moment_bohr_magnetons": {"cell": 0.87, "in_the_dopant's_sphere": 0.12, "in_its_neighbours'": 0.12}, "undoped_gap_eV": 2.322, "gap_change_eV": -0.234, "conduction_edge": {"shift_eV": 0.048, "weight_kept_percent": 99, "on_the_dopant_percent": 1.3, "minority_spin_over_majority_eV": 0.021}, "valence_edge": {"shift_eV": 0.282, "weight_kept_percent": 73, "on_the_dopant_percent": 11.0, "split_in_the_minority_spin_between": [{"shift_eV": -0.305, "weight_percent": 18}, {"shift_eV": 0.232, "weight_percent": 43}, {"shift_eV": 0.578, "weight_percent": 30}], "minority_spin_over_majority_eV": 0.188}, "next_valleys": [{"band": "conduction", "at": "0.21 of the way from Γ to Z", "from_the_edge_when_undoped_eV": 0.137, "change_eV": 0.001}, {"band": "conduction", "at": "R", "from_the_edge_when_undoped_eV": 0.324, "change_eV": 0.007}], "free_holes": {"undoped_in_a_uniform_background": {"gap_change_eV": 0.048, "fermi_level_below_the_valence_edge_eV": 0.279, "optical_mass_in_electron_masses": 0.735, "unscreened_plasma_energy_eV": 1.6}, "undoped_with_rigid_bands": {"fermi_level_below_the_valence_edge_eV": 0.282, "optical_mass_in_electron_masses": 0.727, "optical_mass_by_axis": {"across c": 0.715, "along c": 0.752}, "unscreened_plasma_energy_eV": 1.61, "states_at_the_fermi_level_per_eV_cm3": 9.7e+21}}, "scattering_potential_for_holes_eV_ang3": 190.0, "notes": ["We couldn't follow the unfolded band at the sampled k-points, where the dopant mixes strongly with it or another band crosses it, so it's given no Fermi level or mass."]}}, "run_times": ["PBEsol relaxation of a doped cell in VASP, 6 runs (64 atoms): 213 to 447 s each on 8 vCPUs (AMD EPYC).", "r²SCAN relaxation of a doped cell in VASP, 3 runs (32 to 64 atoms): 926 to 2,489 s each on 32 vCPUs (AMD EPYC, Intel Xeon).", "r²SCAN relaxation of a doped cell in VASP, 2 runs (32 atoms): 351 to 1,202 s each on 16 vCPUs (AMD EPYC).", "r²SCAN bands of the doped cell in VASP (32 atoms): 1,117 s on 16 vCPUs (AMD EPYC).", "r²SCAN stress of the doped cell in VASP, 2 runs (32 atoms): 1,317 to 1,566 s each on 32 vCPUs (AMD EPYC, Intel Xeon).", "r²SCAN stress of the undoped cell in VASP (32 atoms): 727 s on 16 vCPUs (Intel Xeon).", "r²SCAN bands of the doped cell in VASP (32 atoms): 1,422 s on 32 vCPUs (Intel Xeon).", "r²SCAN bands of the undoped cell in VASP (32 atoms): 711 s on 16 vCPUs (Intel Xeon).", "r²SCAN bands of the undoped cell with carriers in a uniform background in VASP (32 atoms): 611 s on 16 vCPUs (Intel Xeon).", "TASK bands of the doped cell in VASP (32 atoms): 1,230 s on 32 vCPUs (AMD EPYC).", "TASK bands of the undoped cell in VASP (32 atoms): 787 s on 16 vCPUs (AMD EPYC).", "TASK bands of the undoped cell with carriers in a uniform background in VASP (32 atoms): 755 s on 16 vCPUs (AMD EPYC).", "LAK bands of the doped cell in VASP (32 atoms): 1,253 s on 32 vCPUs (AMD EPYC).", "LAK bands of the undoped cell in VASP (32 atoms): 951 s on 16 vCPUs (Intel Xeon).", "LAK bands of the undoped cell with carriers in a uniform background in VASP (32 atoms): 776 s on 16 vCPUs (AMD EPYC).", "HSE06 bands of the doped cell in VASP (32 atoms): 2,286 s on 32 vCPUs (AMD EPYC).", "HSE06 bands of the undoped cell in VASP (32 atoms): 1,150 s on 32 vCPUs (AMD EPYC).", "HSE06 bands of the undoped cell with carriers in a uniform background in VASP (32 atoms): 1,202 s on 32 vCPUs (AMD EPYC)."]}